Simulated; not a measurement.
{"formula": "Sr2Pt6GeAs", "space_group": "C2/m", "property": "relaxed structure and formation energy", "method": {"name": "r²SCAN", "program": "our DFT code", "known_error": "On alloys and other crystals with few anions or none in our tests, it missed measured formation enthalpies by 0.05 eV per atom and volumes by 1.5% on average. Its competing phases and elements may have used any of our builds. Put on one zero, their energies agreed within 0.13 meV per atom in nine of ten, but about one magnetic run in fifty ended in another state."}, "notes": ["A learned potential took the relaxation's first steps, and DFT finished it. No distortion of lower symmetry was looked for, except any that an order of spins or orbitals brings, so the crystal may be unstable against one.", "The values with spin–orbit coupling rest on a further run, with no atom moved. All the others leave it out. In our tests on six compounds, our DFT code and VASP differed by 0.01 eV per atom on average in the coupling's effect on the formation energy.", "The hull is built from a list of measured and predicted phases of these elements, in the same method. Most of those were relaxed by a learned potential and then loosely by DFT, which in a few left the potential's cell as it was.", "In our tests the cohesive energies of 22 transition metals missed by 0.4 eV per atom on average, and a compound carries its elements' errors in proportion.", "The states at the Fermi level are averaged over about 0.1 eV.", "A label such as Pt1 counts that element's sites, in the structure's order.", "Our list of phases has no other structure of this formula, so none was compared."], "structure": {"cell": {"a": 12.235, "b": 5.598, "c": 8.181, "beta": 131.55}, "sites": [["Sr", "4i", 0.2538, 0, 0.8013], ["Pt", "4i", 0.2487, 0, 0.3678], ["Pt", "8j", 0.0247, 0.2473, 0.2772], ["Ge", "2a", 0, 0, 0], ["As", "2d", 0, 0.5, 0.5]], "relaxed_in": "r²SCAN", "before_relaxation": {"source": "a calculated one from the Alexandria database", "space_group": "C2/m", "cell": {"a": 12.341, "b": 5.657, "c": 8.257, "beta": 131.61}, "sites": [["Sr", "4i", 0.254, 0, 0.7994], ["Pt", "4i", 0.2488, 0, 0.3698], ["Pt", "8j", 0.0235, 0.2468, 0.2763], ["Ge", "2a", 0, 0, 0], ["As", "2d", 0, 0.5, 0.5]]}}, "values": {"formation_energy_eV_per_atom": -0.731, "energy_above_hull_meV_per_atom": 86, "cohesive_energy_eV_per_atom": 5.17, "band_gap_eV": 0.0, "states_at_fermi_level_per_eV_per_atom": 0.33, "unenhanced_sommerfeld_coefficient_mJ_per_K2_per_mol_of_atoms": 0.77, "density_g_per_cm3": 11.83, "volume_Å3_per_atom": 20.97, "magnetic_order": "none", "formation_energy_with_spin_orbit_eV_per_atom": -0.685, "band_gap_with_spin_orbit_eV": 0.0, "states_at_fermi_level_with_spin_orbit_per_eV_per_atom": 0.36, "dimensions_of_bonding": 3, "is_polar": false, "nearest_neighbours_Å": {"Pt–As": 2.48, "Pt–Ge": 2.48, "Sr–Pt": 3.11}, "neighbours": {"Sr": "11 Pt at 3.11 to 3.51 Å and 2 Ge at 3.61 Å", "Pt1": "1 Ge at 2.48 Å, 1 As at 2.49 Å, 4 Pt (2 at 2.70 and 2 at 2.73 Å) and 3 Sr (2 at 3.11 and 1 at 3.51 Å)", "Pt2": "1 As at 2.48 Å, 1 Ge at 2.50 Å, 4 Pt at 2.70 to 2.83 Å and 4 Sr (2 at 3.32, 1 at 3.47 and 1 at 3.50 Å)", "Ge": "6 Pt (2 at 2.48 and 4 at 2.50 Å) and 4 Sr at 3.61 Å", "As": "6 Pt (4 at 2.48 and 2 at 2.49 Å)"}, "lowest_mixture_of_other_formulas": [{"formula": "SrPt3Ge", "space_group": "Cmcm", "share_of_atoms": 0.5, "formation_energy_eV_per_atom": -0.825, "structure_is_by_analogy": true}, {"formula": "Sr2Pt8As", "space_group": "Amm2", "share_of_atoms": 0.333, "formation_energy_eV_per_atom": -0.712, "structure_is_by_analogy": true}, {"formula": "SrPtAs", "space_group": "I4_1md", "share_of_atoms": 0.1, "formation_energy_eV_per_atom": -1.164, "structure_is_from": "Alexandria"}, {"formula": "SrPt4As6", "space_group": "C2/c", "share_of_atoms": 0.067, "formation_energy_eV_per_atom": -0.769, "structure_is_from": "the Materials Project"}], "energy_above_that_mixture_meV_per_atom": 86}, "notes_on_the_results": {"notes": ["The formation energy is relative to fcc Sr (ferromagnetic in r²SCAN, unlike the real metal; the moments lower that metal by about 8 meV per Sr atom), fcc Pt, diamond Ge and black As (not its usual form).", "No lower state came from starting with parallel spins."]}, "run_times": {"relaxation_and_ground_state": ["The learned potential PET-MAD, first guess at the structure, which DFT may not use (10 atoms): 10 s on 4 vCPUs (AMD EPYC).", "Our DFT code, r²SCAN single point, 2 runs (10 atoms): 22 s (45 k-points, spin-polarised) and 23 s (180 k-points, light settings) on 4 vCPUs (Intel Xeon).", "Our DFT code, r²SCAN single point, 3 runs (10 atoms): from 10 s to 26 s (both of those: 180 k-points, spin-polarised, light settings) on 16 vCPUs, summing to 47 s.", "Our DFT code, r²SCAN relaxation (10 atoms, 180 k-points, 5 steps): 17 s on 16 vCPUs (AMD EPYC).", "Our DFT code, r²SCAN single point with band energies (10 atoms, 245 k-points, bands at 300 k-points): 15 s on 16 vCPUs (AMD EPYC).", "Our DFT code, r²SCAN single point with density of states (10 atoms, 108 k-points, 864-point k-mesh for the density of states): 18 s on 16 vCPUs (Intel Xeon).", "Our DFT code, r²SCAN+SOC single point with density of states (10 atoms, 108 k-points, 864-point k-mesh for the density of states): 41 s on 16 vCPUs (AMD EPYC).", "Together these used 40 vCPU-minutes."]}}